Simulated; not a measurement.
{"formula": "CoGaRhO4", "space_group": "P4_122", "property": "lattice thermal conductivity", "of": {"temperature_K": 300}, "method": {"name": "the phonons' Boltzmann equation with three-phonon, four-phonon and isotope scattering but none by spins, and wave-like tunnelling between branches, on forces from r²SCAN+U", "program": "The DFT code, phono3py 4.13 and FourPhonon 1.3, with our own scripts for the force constants", "known_error": "In our test of r²SCAN near 300 K on 44 crystals that are bonded in three dimensions, it lay typically 13% above single crystals' measured values and 50% above polycrystals', and one in ten was off by a factor of 2. None of those was a metal or a magnet, or held hydrogen."}, "notes": ["The conductivity is a mean over directions, for the perfect lattice as it is at 0 K, whether or not that survives to this temperature.", "The force constants were fitted to the forces in 50 randomly displaced supercells, with Born charges found by perturbation theory with PBEsol+U, on the crystal as relaxed in that, with a U of 3.32 eV on Co.", "The forces are those of the antiferromagnetic state that was calculated, at 0 K. Heat that the spins carry is left out, and so is their scattering of phonons. That scattering would lower the lattice's part, above all where the spins are disordered. In our test at 300 K, MnF₂, MnO and MnTe, and NiO and Fe₂O₃ with a U, came out at 0.7 to 1.4 times their measured conductivities, but Cr₂O₃ at 3.4 times.", "The strongest bonds set the cubic forces' share, which says little of a loosely held atom.", "The carriers' medians are weighted by the heat that each mode carries, and that of the free path needn't be the product of the other two. These medians follow whichever modes still carry the heat, so more scattering can raise them.", "Branches are counted from the lowest at each wavevector.", "The phonons' mesh has 245 wavevectors, and a listed mode's share of the heat is that of all its equivalent wavevectors together. The modes nearest Γ also stand for the longer waves that the mesh misses, so their shares, and those of the lowest frequencies, depend on the mesh.", "Tunnelling between branches is in the conductivity, and is left out of the shares of the heat and of the medians.", "The crystal is taken as perfectly ordered, and any mixing of its elements on one kind of site, as in a solid solution, would usually lower the conductivity, and greatly if their masses differ widely.", "An element's sites are numbered in the order in which the structure lists them.", "The heat capacity and the diffusivity too are the vibrations' alone.", "Wavevectors q are in the reciprocal axes of the conventional cell.", "The remaining notes are on the crystal's structure and ground state.", "In our tests on oxides, the gap in r²SCAN with a U missed measured ones by 0.5 eV on average, and was about as often too wide as too narrow.", "r²SCAN+U can choose the wrong magnetic order, or give one to a crystal that really has none."], "values": {"conductivity_W_per_m_K": 34, "conductivity_by_axis_W_per_m_K": {"a": 34, "b": 34, "c": 34}, "isotopically_pure_conductivity_W_per_m_K": 34, "conductivity_in_100_nm_grains_W_per_m_K": 12, "conductivity_by_axis_within_one_100_nm_grain_W_per_m_K": {"a": 11, "b": 11, "c": 12}, "frequency_below_which_heat_is_carried_in_100_nm_grains_cm-1": {"50%": 93, "90%": 196}, "percent_of_heat_by_the_lowest_three_branches_in_100_nm_grains": 62, "lattice_thermal_diffusivity_mm2_per_s": 12, "isochoric_heat_capacity_MJ_per_m3_K": 2.88, "heat_carriers": {"median_free_path_nm": 210, "median_speed_km_per_s": 3.5, "median_lifetime_ps": 54, "percent_of_heat_capacity_that_carries_half_the_heat": 0.61}, "frequency_below_which_heat_is_carried_cm-1": {"50%": 64, "90%": 124}, "percent_of_heat_by_frequency_cm-1": {"0 to 40": 20, "40 to 60": 24, "60 to 80": 18, "80 to 100": 15, "100 to 120": 11, "120 to 140": 4, "140 to 160": 1, "160 to 180": 1, "over 180": 4}, "percent_of_heat_by_branch": {"1": 26, "2": 34, "3": 23, "4": 6, "5": 5, "6": 0, "7 to 84": 7}, "modes_that_carry_the_most_heat": [{"branch": 3, "at": "q = (1/7, 0, 0)", "equivalent_wavevectors": 4, "frequency_cm-1": 54, "speed_km_per_s": 6.7, "lifetime_ps": 100, "percent_of_heat": 5.8}, {"branch": 2, "at": "q = (1/7, 0, 0)", "equivalent_wavevectors": 4, "frequency_cm-1": 29, "speed_km_per_s": 3.6, "lifetime_ps": 350, "percent_of_heat": 5.7}, {"branch": 3, "at": "q = (1/7, 0, 1/5)", "equivalent_wavevectors": 8, "frequency_cm-1": 77, "speed_km_per_s": 6.6, "lifetime_ps": 52, "percent_of_heat": 4.8}, {"branch": 2, "at": "q = (1/7, 0, 1/5)", "equivalent_wavevectors": 8, "frequency_cm-1": 37, "speed_km_per_s": 3.2, "lifetime_ps": 150, "percent_of_heat": 3.3}, {"branch": 1, "at": "q = (1/7, 0, 1/5)", "equivalent_wavevectors": 8, "frequency_cm-1": 34, "speed_km_per_s": 3.1, "lifetime_ps": 150, "percent_of_heat": 3.1}, {"branch": 2, "at": "q = (1/7, 1/7, 1/5)", "equivalent_wavevectors": 8, "frequency_cm-1": 50, "speed_km_per_s": 3.6, "lifetime_ps": 120, "percent_of_heat": 3.1}, {"branch": 1, "at": "q = (1/7, 0, 0)", "equivalent_wavevectors": 4, "frequency_cm-1": 23, "speed_km_per_s": 3.0, "lifetime_ps": 260, "percent_of_heat": 2.8}, {"branch": 1, "at": "q = (1/7, 1/7, 0)", "equivalent_wavevectors": 4, "frequency_cm-1": 41, "speed_km_per_s": 3.6, "lifetime_ps": 200, "percent_of_heat": 2.8}], "heat_capacity_weighted_anharmonic_linewidth_percent_of_frequency": 0.81, "cubic_forces_at_classical_thermal_displacements_percent_of_harmonic": 14, "four_phonon_percent_of_heat_carrying_phonons_scattering": 3, "tunnelling_percent_of_conductivity": 1}, "structure": {"cell": {"a": 5.971, "c": 8.431}, "sites": [["Co", "4c", 0.2536, 0.2536, 0.375], ["Ga", "4a", 0, 0.2431, 0], ["Rh", "4b", 0.5, 0.2429, 0], ["O", "8d", 0.0161, 0.2428, 0.7636], ["O", "8d", 0.2432, 0.4702, 0.9917]], "relaxed_in": "r²SCAN+U (U = 2.3 eV on Co)", "starting_structure": "a calculated one from the Open Quantum Materials Database"}, "ground_state": {"method": "r²SCAN+U", "program": "dft", "energy_above_hull_meV_per_atom": 0, "magnetic_order": "antiferromagnetic"}, "notes_on_the_results": {"notes": ["The conductivity would be 3% higher without four-phonon scattering, and unchanged in the relaxation-time approximation.", "Our own correction for the longest sound waves, which phono3py's mesh samples poorly, gives 18% of the conductivity.", "The grains' walls are taken to scatter every phonon. The conductivity in grains includes 0.48 W/(m K) of tunnelling, which was calculated again with the walls' scattering added to the modes' widths. The values by axis within one grain include tunnelling.", "By the fitted force constants, the lowest optical mode at Γ is 121 cm⁻¹, moving the atoms mostly perpendicular to c, with 40% of its kinetic energy on Co, 24% on Ga, 22% on Rh and 13% on O; and the lowest mode of the waves that double the cell, at Z, is 70 cm⁻¹, moving the atoms mostly perpendicular to c, with 32% of its kinetic energy on Rh, 25% on Ga, 23% on Co and 20% on O (11% on O2). A mode can be low because its atoms are heavy, so these shares needn't show which atom is held most loosely.", "A separate calculation of its harmonic spectrum, by frozen waves, found no imaginary mode at its own wavevectors."]}, "run_times": {"this_property": ["Drawing of randomly displaced supercells: 2 s on 4 vCPUs (AMD EPYC).", "r²SCAN+U single point, 54 runs (spin-polarised): from 42 s (84 atoms, 2×2×2 k-mesh) to 4.4 min (140 atoms, 12 k-points) on 16 vCPUs (Intel Xeon), summing to 97 min.", "PBEsol+U single point, 2 runs (28 atoms, 36 k-points, spin-polarised): 23 to 28 s each on 4 vCPUs (Intel Xeon).", "PBEsol+U single point (28 atoms, 150 k-points, spin-polarised): 21 s on 16 vCPUs (Intel Xeon).", "PBEsol+U search for the lowest filling of the orbitals (28 atoms, 8 k-points, spin-polarised, light settings): 73 s on 4 vCPUs (Intel Xeon).", "PBEsol+U relaxation (28 atoms, 36 k-points, spin-polarised, 6 steps): 21 s on 16 vCPUs (Intel Xeon).", "PBEsol+U single point with band energies, 3 runs (28 atoms, 150 k-points, spin-polarised): from 46 s (bands at 30 k-points) to 1.8 min (bands at 109 k-points) on 16 vCPUs (Intel Xeon), summing to 3.4 min.", "PBEsol+U DFPT permittivity and Born charges with their ground state (28 atoms, 72 k-points, further k-points of its own for the field's response, spin-polarised): 4.6 min on 16 vCPUs (Intel Xeon).", "phono3py and FourPhonon, phonon Boltzmann transport with three-phonon scattering and randomly sampled four-phonon processes, after a fit of force constants to given forces (28 atoms, 245 three-phonon q-points): 5.0 min on 16 vCPUs (AMD EPYC).", "Together these used 30 vCPU-hours."]}}